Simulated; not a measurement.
{"formula": "LiAu2Zn2", "space_group": "C2/m", "property": "plasma frequency and Fermi velocity", "method": {"name": "r²SCAN", "program": "The DFT code and BoltzTraP2 26.3.1", "known_error": "In our tests on 28 metals, its plasma frequencies missed the measured ones by 13% in the median and were mostly too high, most of all in the magnets Fe and FeSn, at 1.7 and 2.6 times the measured."}, "notes": ["BoltzTraP2 interpolated the bands from 779 irreducible k-points. The sums over the Fermi surface are at 300 K, without spin–orbit coupling. The plasma frequency is Drude's, unscreened. All electrons are taken to have one mean free path λ, which isn't calculated. Correlations that make electrons heavier are left out."], "values": {"plasma_frequency_eV": 7.66, "rms_fermi_velocity_1e5_m_per_s": 11.9, "resistivity_times_mean_free_path_1e-16_ohm_m2": 10.2, "lowest_plasma_frequency_eV": 7.11, "highest_plasma_frequency_eV": 8.33, "resistivity_times_mean_free_path_along_best_axis_1e-16_ohm_m2": 8.63, "resistivity_times_mean_free_path_along_worst_axis_1e-16_ohm_m2": 11.6}, "structure": {"cell": {"a": 8.743, "b": 3.922, "c": 6.136, "beta": 134.09}, "sites": [["Li", "2a", 0, 0, 0], ["Au", "4i", 0.2196, 0, 0.6407], ["Zn", "4i", 0.4111, 0, 0.2155]], "relaxed_in": "r²SCAN", "starting_structure": "a calculated one from the Alexandria database"}, "ground_state": {"method": "r²SCAN", "program": "dft", "energy_above_hull_meV_per_atom": 4, "magnetic_order": "none"}, "notes_on_the_results": {"notes": ["The plasma frequency is 8.33 eV at 19° from a, 7.48 at 19° from the normal to the ab plane and 7.11 along b, with a root mean square of 7.66. On their own k-mesh, these sums have 0.24 states per eV and atom at the Fermi level.", "The resistivity times λ is 8.63 × 10⁻¹⁶ Ω m² at 13° from a, 11.0 at 13° from the normal to the ab plane and 11.6 along b, with a harmonic mean of 10.2."]}, "run_times": {"this_property": ["r²SCAN single point with band energies, 2 runs (5 atoms, 640 k-points): 20 s (bands at 295 k-points) and 54 s (bands at 320 k-points) on 4 vCPUs (Intel Xeon).", "r²SCAN single point with band energies (5 atoms, 640 k-points, bands at 779 k-points): 7 s on 16 vCPUs (Intel Xeon).", "BoltzTraP2, band interpolation and Boltzmann transport, 2 runs (5 atoms, 4 bands): 8 s (295 irreducible k-points) and 9 s (779 irreducible k-points) on 4 vCPUs (AMD EPYC).", "Together these used 7.9 vCPU-minutes."]}}